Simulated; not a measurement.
{"formula": "FePd2Pt", "space_group": "P4/mmm", "property": "magnetic ground state among collinear orders", "method": {"name": "r²SCAN", "program": "dft", "known_error": "On metals of V to Ni other than oxides and halides in our tests, it told rightly whether a magnet has a net moment or is an antiferromagnet in 82 of 96, made strong magnets' net moments 14% too large on average, and gave moments to 13 of 22 that have no magnetic order. Its competing phases and elements may have used any of our builds. Put on one zero, their energies agreed within 0.13 meV per atom in nine of ten, but about one magnetic run in fifty ended in another state."}, "notes": ["The moments are spins alone, and a site's is that within a sphere whose radius is about 0.4 of its atom's shortest bond.", "The values with spin–orbit coupling rest on a further run, with no atom moved and the spins started along c. All the others leave it out.", "Moments that are too large can reverse the polarisation's sign, as they do in iron.", "r²SCAN puts the magnetic metals Cr, Fe and Co too low in energy beside many of their compounds, so one that has been made can seem unstable, most of all where that element is among its competing phases.", "In our tests r²SCAN made most magnetic metals' net moments too large, a few by over half. A weak moment can be several times too large, and even a large one may not be real."], "caution": "Some of these results are doubtful; see the notes after them.", "values": {"magnetic_order": "ferromagnetic", "kind_of_order_is_decided_in_this_method": false, "net_moment_μB_per_formula_unit": 4.04, "magnetisation_T": 0.82, "site_moments_μB": {"Fe": 3.35, "Pd": 0.35, "Pt": 0.12}, "spin_polarisation_at_fermi_level_percent": -50, "with_spin_orbit": {"sizes_of_spin_moments_μB": {"Fe": 3.34, "Pd": 0.33}, "net_spin_moment_μB_per_formula_unit": 3.97}, "without_it_on_the_same_k_points": {"sizes_of_spin_moments_μB": {"Fe": 3.35, "Pd": 0.34}, "net_spin_moment_μB_per_formula_unit": 4.02}, "list_of_orders": [{"order": "parallel spins", "energy_meV_per_magnetic_atom": 0}, {"order": "spins opposed in none of the Fe–Fe pairs at 2.73 Å, none at 3.86 Å and all at 7.73 Å", "energy_meV_per_magnetic_atom": 0.0}, {"order": "spins opposed in all of the Fe–Fe pairs at 2.73 Å, none at 3.86 Å and none at 7.73 Å", "energy_meV_per_magnetic_atom": 83}, {"order": "spins opposed in 1/4 of the Fe–Fe pairs at 2.73 Å, half at 3.86 Å and none at 7.73 Å", "energy_meV_per_magnetic_atom": 84}]}, "structure": {"cell": {"a": 2.731, "c": 7.734}, "sites": [["Fe", "1a", 0, 0, 0], ["Pd", "2h", 0.5, 0.5, 0.2328], ["Pt", "1b", 0, 0, 0.5]], "relaxed_in": "r²SCAN", "starting_structure": "a calculated one from the Alexandria database"}, "ground_state": {"method": "r²SCAN", "program": "dft", "energy_above_hull_meV_per_atom": 77}, "notes_on_the_results": {"notes": ["By their coarse meshes of k-points, the list's energies can be several meV off.", "The polarisation is averaged over about 0.1 eV, and is negative since it favours the minority spin.", "The magnetic order is undecided, since the lowest states are too close to rank with confidence. One of them has opposed spins and no net moment, and the values are for another.", "This is the lowest state found from 11 collinear starts. The list's distances and energies, per Fe, are from rougher runs with fewer k-points, on the structure relaxed from parallel spins. With the two compared states relaxed and with the full k-points, the best other state lies 2.0 meV per Fe higher. The list leaves out further states, from +127 up."]}}